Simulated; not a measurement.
{"formula": "Ca4Rh", "space_group": "Pm-3m", "property": "Bader charges", "method": {"name": "r²SCAN, with Bader's analysis of the density", "program": "our DFT code", "known_error": "In our tests on over 100 crystals, our DFT code's and VASP's mean charges of an element differed by 0.01 e in the median, and by about 0.3 e at most, in perchlorates, where our DFT code's match a calculation with all the electrons."}, "notes": ["Sites are numbered by element in the order of the structure's list, and are given only where an element's atoms differ by 0.05 e or more.", "A Bader charge is not an oxidation state: in a salt it's usually smaller, and in an alloy it also counts how the atoms share the space.", "Our own script averages the atoms' charges, and gives any maximum of the density on a bond between two like atoms of a non-metal or metalloid to those atoms.", "Electrons between the atoms, as in an electride, count as an atom's unless the density has a maximum there."], "caution": "The crystal's structure or ground state is in some doubt; see the notes after the results.", "structure": {"cell": {"a": 5.59}, "sites": [["Ca", "1a", 0, 0, 0], ["Ca", "3c", 0, 0.5, 0.5], ["Rh", "1b", 0.5, 0.5, 0.5]], "relaxed_in": "r²SCAN", "starting_structure": "a calculated one from the Alexandria database"}, "values": {"mean_charges_e": {"Ca": 0.92, "Rh": -3.68}, "charges_of_unlike_sites_e": {"Ca1": 0.22, "Ca2": 1.15}, "mean_basin_volumes_Å3": {"Ca": 25.6, "Rh": 72.0}}, "ground_state": {"method": "r²SCAN", "program": "our DFT code", "energy_above_hull_meV_per_atom": 56, "magnetic_order": "none"}, "notes_on_the_results": {"notes": ["The remaining notes are on the crystal's structure and ground state.", "Another structure of this formula, one from Alexandria in space group Cmce, lies 27 meV per atom below the crystal."]}, "run_times": {"this_property": ["Our DFT code, r²SCAN single point with Bader charges (5 atoms, 500 k-points): 9 s on 4 vCPUs (Intel Xeon)."]}}